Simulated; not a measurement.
{"formula": "Fr2RbYBr6", "space_group": "Fm-3m", "property": "spin–orbit splittings at the band edges", "method": {"name": "r²SCAN with spin–orbit coupling", "program": "dft", "known_error": "In our tests on 11 semiconductors with no atom heavier than tellurium, r²SCAN's split-off energies were typically 5% under the measured ones (in Carrier and Wei, arXiv:cond-mat/0403409), while its gaps are usually too narrow, and its spin splittings have had only one test against measurement (Sakano et al., arXiv:1205.3005)."}, "notes": ["The bands, and so the gap, were made self-consistent with spin–orbit coupling, with no atom moved.", "The crystal has an inversion, which with time reversal keeps every level twofold, so no band's spins are split.", "The remaining notes are on the crystal's structure and ground state.", "Nearly all the compounds of Fr from which the hull is built are copies of like elements' compounds, so a missing competing phase is likelier than usual.", "The gap of a halide in r²SCAN+rVV10 is typically 25 to 35% too narrow, by our tests."], "structure": {"cell": {"a": 11.885}, "sites": [["Fr", "8c", 0.25, 0.25, 0.25], ["Rb", "4a", 0, 0, 0], ["Y", "4b", 0.5, 0.5, 0.5], ["Br", "24e", 0.2673, 0, 0]], "relaxed_in": "r²SCAN+rVV10", "starting_structure": "a guess, made by putting other elements into another crystal's structure, with its cell estimated from like compounds, by learned potentials and a fit to DFT's volumes"}, "values": {"r²SCAN_gap_without_the_coupling_eV": 4.81, "r²SCAN_gap_with_the_coupling_eV": 4.72, "valence_top_at": "Γ", "conduction_bottom_at": "Γ", "valence_spin_splitting_meV": 0, "valence_spin_splitting_coefficient_α_eV_Å": 0, "conduction_spin_splitting_meV": 0, "conduction_spin_splitting_coefficient_α_eV_Å": 0}, "ground_state": {"method": "r²SCAN+rVV10", "program": "dft", "energy_above_hull_meV_per_atom": 31, "magnetic_order": "none"}, "notes_on_the_results": {"notes": ["Without the coupling, the valence edge at Γ is a threefold level. With it, the second pair of levels there lies under 1 meV lower than the first, and the third 125 meV lower. The closest fit to one threefold level has a split-off energy of 125 meV. That doesn't count as a value, since without the coupling another level lies only 213 meV beyond it, and may be among those pairs.", "Without the coupling, the conduction edge isn't a threefold level that lies clear of the other bands, so it gets no split-off energy."]}, "run_times": {"this_property": ["r²SCAN single point, 2 runs (10 atoms): 8 s (3×3×3 k-mesh) and 9 s (5×5×5 k-mesh) on 4 vCPUs (Intel Xeon).", "r²SCAN single point with band energies, 2 runs (10 atoms, 3×3×3 k-mesh): 6 s (bands at 2 k-points) and 18 s (bands at 22 k-points) on 4 vCPUs (Intel Xeon).", "r²SCAN+SOC single point with band energies (10 atoms, 3×3×3 k-mesh, with a search for the band edges over many further k-points): 43 s on 16 vCPUs (Intel Xeon).", "Together these used 14 vCPU-minutes."]}}